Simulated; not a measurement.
{"formula": "CsNaSb2", "space_group": "Pnma", "property": "orbital make-up of the electronic states", "method": {"name": "r²SCAN+rVV10, with Löwdin's projections of the states", "program": "our DFT code", "known_error": "In our tests on 61 crystals, our DFT code and VASP agreed within 0.05 eV on a centre and 1 point on a share nine times in ten, but another choice of orbitals often changes a share by 10 to 60% of itself, and typically moves a centre by 0.1 eV, or by 0.3 for an early metal's d and 0.7 for a metal's p."}, "notes": ["Our DFT code projects the states on free atoms' orbitals, made orthogonal by Löwdin's method, and our own script averages over energy, so counts and shares are approximate.", "A shell's centre is the mean energy of the middle 80% of its filled states, over all its element's atoms, and its marks are the means around their 10% and 90% points. Its count includes its share of the bonds, so a formally empty shell has one too.", "Energies are from the Fermi level, and states are counted down to −17 eV. A shell may have gaps between its marks, so its centre is a mean and needn't be a level. Weight in a distant band can pull a mark far out, and the centre too.", "Densities of states are of both spins, and are converged to about 5%, except beside narrow peaks and in dips. Those at the Fermi level are averaged over about 0.1 eV, so beside a steep edge they take in its tail.", "The empty d shell of Cs isn't projected on, though those of Ca, Sr and Ba are. So the other atoms' figures take in part of that weight, and can read up to about a fifth higher than they would beside one of those three.", "The rest of the states lies in shells that aren't named, such as most elements' outer s, or in no orbital, as between the atoms. Most metals' empty p shells aren't projected on, so their neighbours' counts and shares take in part of that weight.", "These states are calculated without spin–orbit coupling, which would split Cs 5p and Sb 5p."], "structure": {"cell": {"a": 10.263, "b": 4.454, "c": 13.211}, "sites": [["Cs", "4c", 0.0919, 0.25, 0.1173], ["Na", "4c", 0.0185, 0.25, 0.6265], ["Sb", "4c", 0.2007, 0.25, 0.4313], ["Sb", "4c", 0.2152, 0.25, 0.8104]], "relaxed_in": "r²SCAN+rVV10", "starting_structure": "a calculated one from the Alexandria database"}, "values": {"filled_shells": {"Cs 5p": {"electrons_per_atom": 6.0, "centre_eV": -9.72, "lower_mark_eV": -10.2, "upper_mark_eV": -9.4}, "Sb 5s": {"electrons_per_atom": 1.7, "centre_eV": -9.31, "lower_mark_eV": -11.3, "upper_mark_eV": -6.2}, "Sb 5p": {"electrons_per_atom": 3.8, "centre_eV": -2.5, "lower_mark_eV": -5.6, "upper_mark_eV": -0.6}}, "states_at_the_fermi_level_per_eV_per_atom": 0.17, "mean_states_per_eV_per_atom_in_ranges_from_the_fermi_level": {"−1.5 to 0 eV": 0.33, "−0.3 to 0 eV": 0.34, "0 to 0.3 eV": 0.16, "0 to 1.5 eV": 0.39}, "shares_at_the_fermi_level_percent": {"Sb 5p": 79, "Sb 5s": 7, "the rest": 14}, "states_at_the_fermi_level_per_eV_per_atom_of_its_element": {"Sb 5s": 0.024, "Sb 5p": 0.26}}, "ground_state": {"method": "r²SCAN+rVV10", "program": "our DFT code", "energy_above_hull_meV_per_atom": 43, "magnetic_order": "none"}, "notes_on_the_results": {"notes": ["Within 1.5 eV of the Fermi level the density of states, per eV and atom and averaged over about 0.1 eV, is highest (0.63) at −0.50 eV. It stays above half of that from −0.72 to −0.08 eV. Within 1.5 eV of the Fermi level it is lowest (0.13) at +0.10 eV."]}, "run_times": {"this_property": ["Our DFT code, r²SCAN+rVV10 single point with density of states (16 atoms, 96 k-points, 525-point k-mesh for the density of states): 47 s on 16 vCPUs (AMD EPYC)."]}}